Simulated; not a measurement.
{"formula": "RbEuI3", "space_group": "Cmcm", "property": "magnetic ground state among collinear orders", "method": {"name": "r²SCAN+rVV10", "program": "dft", "known_error": "On compounds whose moments are Eu's in our tests, it told rightly whether a magnet has a net moment or is an antiferromagnet in 40 of 65, gave a net moment to 25 of the 51 antiferromagnets, and gave moments to all 6 that have no magnetic order. Its competing phases and elements may have used any of our builds. Put on one zero, their energies agreed within 0.13 meV per atom in nine of ten, but about one magnetic run in fifty ended in another state."}, "notes": ["The moments are spins alone, and a site's is that within a sphere whose radius is about 0.4 of its atom's shortest bond.", "The values with spin–orbit coupling rest on a further run, with no atom moved and the spins started along c. All the others leave it out.", "r²SCAN can make the volume of a compound of divalent Eu 5% too small.", "r²SCAN puts europium's filled 4f states too high, so the real gap may be much wider than r²SCAN's.", "With spin–orbit coupling a gap in r²SCAN+rVV10 is usually too narrow, so it needn't be nearer the real one than the gap without."], "caution": "Some of these results are doubtful; see the notes after them.", "structure": {"cell": {"a": 4.7, "b": 15.343, "c": 12.032}, "sites": [["Rb", "4c", 0, 0.2507, 0.25], ["Eu", "4a", 0, 0, 0], ["I", "4c", 0, 0.9303, 0.25], ["I", "8f", 0, 0.3603, 0.5551]], "relaxed_in": "r²SCAN+rVV10", "starting_structure": "a calculated one, made by putting other elements into a structure from the Materials Project or the Crystallography Open Database and relaxing it with the learned potential PET-OMat"}, "values": {"magnetic_order": "ferromagnetic", "kind_of_order_is_decided_in_this_method": false, "net_moment_μB_per_formula_unit": 7.0, "magnetisation_T": 0.38, "site_moments_μB": {"Eu": 6.93}, "with_spin_orbit": {"sizes_of_spin_moments_μB": {"Eu": 6.91}, "net_spin_moment_μB_per_formula_unit": 6.98}, "without_it_on_the_same_k_points": {"sizes_of_spin_moments_μB": {"Eu": 6.93}, "net_spin_moment_μB_per_formula_unit": 7.0}, "list_of_orders": [{"order": "parallel spins", "energy_meV_per_magnetic_atom": 0}, {"order": "spins opposed in none of the Eu–Eu pairs at 4.70 Å, none at 6.02 Å and all at 8.02 Å", "energy_meV_per_magnetic_atom": 0.0}, {"order": "spins opposed in none of the Eu–Eu pairs at 4.70 Å, half at 6.02 Å and none at 8.02 Å", "energy_meV_per_magnetic_atom": 0.2}, {"order": "spins opposed in none of the Eu–Eu pairs at 4.70 Å, half at 6.02 Å and all at 8.02 Å", "energy_meV_per_magnetic_atom": 0.2}, {"order": "spins opposed in none of the Eu–Eu pairs at 4.70 Å, all at 6.02 Å and none at 8.02 Å", "energy_meV_per_magnetic_atom": 0.4}]}, "ground_state": {"method": "r²SCAN+rVV10", "program": "dft", "energy_above_hull_meV_per_atom": 0}, "notes_on_the_results": {"notes": ["By their coarse meshes of k-points, the list's energies can be several meV off.", "The lowest orders that were compared lie within 1 meV per magnetic atom of each other, so in this method the crystal would order only below about 10 K, if at all, unless other pairs of spins couple more strongly.", "The magnetic order is undecided, since the lowest states are too close to rank with confidence. One of them has opposed spins and no net moment, and the values are for another. The pairs that I bridges at over 140° are Eu–I–Eu at 6.02 Å (141°).", "This is the lowest state found from ten collinear starts. The list's distances and energies, per Eu, are from rougher runs with fewer k-points, on the structure relaxed from parallel spins. With the full k-points, and relaxed only where that promised a gain, the best other state lies within 0.1 meV per Eu of it. The gap depends on the order: in r²SCAN+rVV10 and on the same k-points, another state, with opposed spins and no net moment, has a gap that is 0.12 eV wider. In the rougher runs, an opposed order at +2.9 meV per Eu has a gap in r²SCAN+rVV10 that is 0.24 eV wider than parallel spins'. The list leaves out further states, from +0.4 up."]}}